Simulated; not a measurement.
{"formula": "ZnFe(CO3)2", "space_group": "P-1", "property": "magnetic ground state among collinear orders", "method": {"name": "r²SCAN+U (U = 2.5 eV on Fe)", "program": "dft", "known_error": "On oxides and halides with a U in our tests, it told rightly whether a magnet has a net moment or is an antiferromagnet in 158 of 184, missed measured ordered moments by 0.3 μB on average, and gave an order to 10 of 11 that really have none. Its competing phases and elements may have used one too. Put on one zero, their energies agreed within 0.13 meV per atom in nine of ten, but about one magnetic run in fifty ended in another state."}, "notes": ["The moments are spins alone, and a site's is that within a sphere whose radius is about 0.4 of its atom's shortest bond.", "The crystal's structure is within 0.1 Å of space group R-3.", "In our tests on oxides, the gap in r²SCAN with a U missed measured ones by 0.5 eV on average, and was about as often too wide as too narrow.", "With a U, an order of the d orbitals can distort a crystal far more than it really does."], "caution": "Some of these results are doubtful; see the notes after them.", "structure": {"cell": {"a": 4.652, "b": 4.683, "c": 5.722, "alpha": 90.5, "beta": 113.71, "gamma": 119.7}, "sites": [["Zn", "1a", 0, 0, 0], ["Fe", "1g", 0, 0.5, 0.5], ["C", "2i", 0.4957, 0.7489, 0.245], ["O", "2i", 0.2233, 0.474, 0.2472], ["O", "2i", 0.2267, 0.2481, 0.7546], ["O", "2i", 0.4904, 0.0206, 0.2451]], "relaxed_in": "r²SCAN+U (U = 2.5 eV on Fe)", "starting_structure": "a calculated one, made by putting other elements into a structure from the Materials Project or the Crystallography Open Database and relaxing it with the learned potential PET-OMat"}, "values": {"magnetic_order": "antiferromagnetic", "kind_of_order_is_decided_in_this_method": true, "net_moment_μB_per_formula_unit": 0.0, "site_moments_μB": {"Fe": [3.51, -3.51]}, "list_of_orders": [{"order": "the ground state's order (spins opposed in none of the Fe–Fe pairs at 4.65 Å, all at 4.69 Å and 2/3 at 5.73 Å)", "energy_meV_per_magnetic_atom": -0.8}, {"order": "spins opposed in none of the Fe–Fe pairs at 4.65 Å, all at 4.69 Å and 1/3 at 5.73 Å", "energy_meV_per_magnetic_atom": -0.8}, {"order": "spins opposed in all of the Fe–Fe pairs at 4.65 Å, half at 4.69 Å and 1/3 at 5.73 Å", "energy_meV_per_magnetic_atom": -0.3}, {"order": "spins opposed in all of the Fe–Fe pairs at 4.65 Å, half at 4.69 Å and 2/3 at 5.73 Å", "energy_meV_per_magnetic_atom": -0.2}, {"order": "parallel spins", "energy_meV_per_magnetic_atom": 0}]}, "ground_state": {"method": "r²SCAN+U", "program": "dft", "energy_above_hull_meV_per_atom": 0}, "notes_on_the_results": {"notes": ["By their coarse meshes of k-points, the list's energies can be several meV off.", "The lowest orders that were compared lie within 1 meV per magnetic atom of each other, so in this method the crystal would order only below about 10 K, if at all, unless other pairs of spins couple more strongly.", "The crystal's relaxation began in space group R-3 with 10 atoms in the primitive cell, and didn't keep that symmetry.", "Spins are parallel out to 4.65 Å, and opposed in all of the Fe–Fe pairs at 4.69 Å and in 2/3 at 5.73 Å. The spins form alternating (0 1 −1) layers, 3.6 Å apart.", "This is the lowest state found from nine collinear starts. The list's distances and energies, per Fe, are from rougher runs with fewer k-points, on the structure relaxed from parallel spins. With the full k-points, and relaxed only where that promised a gain, this state lies 0.8 meV per Fe below parallel spins. Relaxing this order promised next to no gain, so its structure is the one to which the parallel start relaxed. The list leaves out further states, from 0.0 up.", "The electrons with a U may settle in several states, and this is the lowest that a search found in this cell. The orbitals with a U have less symmetry than the starting structure, and the atoms were free to follow. A run that starts from free atoms' orbitals, with high parallel spins, ends instead in a metal. That lies 86 meV per atom above the lowest state that a search of the orbitals finds, with both on a starting guess that a learned potential had relaxed and DFT hadn't."]}}